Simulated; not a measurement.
{"formula": "NaCeP2Se6", "space_group": "P2_1/c", "property": "the gap and the moments in a hybrid functional", "method": {"name": "a hybrid functional, starting from the crystal as relaxed in r²SCAN+rVV10", "program": "dft", "settings": {"hybrid": "r2SCANh"}, "run_in": "r²SCANh", "as_run": ["The DFT code calculated the crystal as relaxed in r²SCAN+rVV10, with no atom moved and in its magnetic order, in r²SCANh, which has 10% exact exchange at every range, with the rest of exchange and correlation from r²SCAN."], "in_general": "Bands and any moments are made self-consistent in the hybrid from the ground state's magnetic order, with atoms held and without spin–orbit coupling. The less a crystal screens, the more exact exchange it needs. In our tests against 125 nonmagnetic solids' measured gaps, HSE06 was mostly nearer where PBE0 gave under 5 eV, which averaged 0.5 too wide. PBE0 was nearer above. Beyond 6.5 eV both fell short. The DFT code gives the levels and the moments, and our own scripts find the band edges among them."}, "notes": ["The DFT code calculated the crystal as relaxed in r²SCAN+rVV10, with no atom moved and in its magnetic order, in r²SCANh, which has 10% exact exchange at every range, with the rest of exchange and correlation from r²SCAN."], "structure": {"cell": {"a": 12.112, "b": 7.681, "c": 11.686, "beta": 111.77}, "sites": [["Na", "4e", 0.1426, 0.1097, 0.3767], ["Ce", "4e", 0.3422, 0.6075, 0.5877], ["P", "4e", 0.1918, 0.6125, 0.2465], ["P", "4e", 0.3187, 0.0996, 0.7479], ["Se", "4e", 0.0833, 0.5015, 0.3392], ["Se", "4e", 0.1123, 0.7, 0.0557], ["Se", "4e", 0.2042, 0.2065, 0.1257], ["Se", "4e", 0.3079, 0.6785, 0.8525], ["Se", "4e", 0.4054, 0.1957, 0.9374], ["Se", "4e", 0.4488, 0.5261, 0.183]], "relaxed_in": "r²SCAN+rVV10", "starting_structure": "a measured one from the Crystallography Open Database"}, "values": {"band_gap_by_r²SCANh_in_eV": 2.68}, "notes_on_the_results": {"notes": ["Band gap (r²SCANh): 2.68 eV, indirect, from Γ to a point near k = (0, 0.33, 0). At their nearest, the two edges' k-points lie 0.27 Å⁻¹ apart. Both edges belong to the majority spin. The least direct gap within one spin is 2.71 eV, at Γ. r²SCAN+rVV10's own gap is 0.98 eV, and direct, at the zone-boundary point k = (0.5, 0, 0). Here k is in the reciprocal axes of the conventional cell.", "Moments in r²SCANh: Ce 1.00 (1.00 before) μB, with a net moment of 1.00 μB per formula unit."]}, "run_times": {"this_calculation": ["r²SCANh single point (40 atoms, 9 k-points, spin-polarised): 12 min on 32 vCPUs (AMD EPYC).", "r²SCANh single point with band energies (40 atoms, 9 k-points, bands at 3 k-points, spin-polarised): 14 min on 32 vCPUs (AMD EPYC).", "Together these used 14 vCPU-hours."]}}